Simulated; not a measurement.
{"series": "On HfF₄(100), one Hf atom takes 1 of an anionic ligand in exchange for the surface's halide", "what_changes": "the ligand", "about": "These values are gathered from the members' own records, and the series may have further members that aren't given here. A pair of members is compared in the methods that have both. The methods disagree on it if two put it in opposite orders, each by more than any stated margin, and it's otherwise too close to tell if one is within that margin. Signs are counted likewise. A percentage is null where the mean size is within the margin. Agreement between methods doesn't show that they're right.", "quantities": [{"quantity": "the energy to take up the last ligand from its acid, in eV", "methods_and_checks": ["A model of a step in thermal atomic layer etching. Materials and reagents are varied systematically, so this pair needn't be a known or workable etch. Each value is the energy of its equation's right side less the left, so a large positive one is a very unfavourable step. What isn't in square brackets is a gas. Each gas is the one written molecule, though some would condense or form dimers, as those of Al and Ga do strongly. Plane-wave PAW DFT, with no zero-point terms. Learned potentials proposed the structures, r²SCAN+rVV10 converged them, and any other method is a single point on those. RPBE has no dispersion term, so can put a state that dispersion binds, as it does a large adsorbed molecule, far too high. This sort missed our check against the temperatures at which chlorosilanes and TiCl₄ begin to etch fluoride powders, which tests only an order. Over 17 cases, the energy of an atom's whole removal from one flat face in r²SCAN+rVV10 put 28 of 38 like pairs (74%) in the measured order, where the mark was 75% and chance gives 50%. Those cases rest on seven slabs, and no other ligand or sort of surface was tested. With two or more ligands on the atom, one search alone can miss a far lower form. "], "members": [{"member": "Br", "note": "[surface] + HBr → [Hf with 1 Br] + HF.", "r²SCAN+rVV10": 0.24, "HSE06-D3(BJ)": 0.12, "rev-vdW-DF2": 0.27, "RPBE": 0.4, "ωB97M-V": 0.23}, {"member": "CF₃COO", "note": "[surface] + CF₃COOH → [Hf with 1 CF₃COO] + HF.", "r²SCAN+rVV10": -0.49, "HSE06-D3(BJ)": -0.43, "rev-vdW-DF2": -0.28, "RPBE": 0.42, "ωB97M-V": -0.51}, {"member": "CH₃", "note": "[surface] + CH₄ → [Hf with 1 CH₃] + HF.", "r²SCAN+rVV10": 2.35, "HSE06-D3(BJ)": 2.19, "rev-vdW-DF2": 2.3, "RPBE": 2.38, "ωB97M-V": 2.26}, {"member": "CH₃COO", "note": "[surface] + CH₃COOH → [Hf with 1 CH₃COO] + HF.", "r²SCAN+rVV10": -0.82, "HSE06-D3(BJ)": -0.79, "rev-vdW-DF2": -0.62, "RPBE": 0.11, "ωB97M-V": -0.86}, {"member": "Cl", "note": "[surface] + HCl → [Hf with 1 Cl] + HF.", "r²SCAN+rVV10": 0.24, "HSE06-D3(BJ)": 0.15, "rev-vdW-DF2": 0.25, "RPBE": 0.35, "ωB97M-V": 0.22}, {"member": "C₂H₅", "note": "[surface] + C₂H₆ → [Hf with 1 C₂H₅] + HF.", "r²SCAN+rVV10": 2.18, "HSE06-D3(BJ)": 2.08, "rev-vdW-DF2": 2.21, "RPBE": 2.65, "ωB97M-V": 2.14}, {"member": "H", "note": "[surface] + H₂ → [Hf with 1 H] + HF.", "r²SCAN+rVV10": 2.28, "HSE06-D3(BJ)": 2.04, "rev-vdW-DF2": 2.19, "RPBE": 2.02, "ωB97M-V": 2.13}, {"member": "HCOO", "note": "[surface] + HCOOH → [Hf with 1 HCOO] + HF.", "r²SCAN+rVV10": -0.61, "HSE06-D3(BJ)": -0.55, "rev-vdW-DF2": -0.41, "RPBE": 0.22, "ωB97M-V": -0.64}, {"member": "I", "note": "[surface] + HI → [Hf with 1 I] + HF.", "r²SCAN+rVV10": 0.39, "HSE06-D3(BJ)": 0.22, "rev-vdW-DF2": 0.42, "RPBE": 0.59, "ωB97M-V": 0.38}, {"member": "Me₂amd", "note": "[surface] + H(Me₂amd) → [Hf with 1 Me₂amd] + HF. Me₂amd is N,N'-dimethylacetamidinate.", "r²SCAN+rVV10": -0.48, "HSE06-D3(BJ)": -0.52, "rev-vdW-DF2": -0.31, "RPBE": 0.61, "ωB97M-V": -0.57}, {"member": "NH₂", "note": "[surface] + NH₃ → [Hf with 1 NH₂] + HF.", "r²SCAN+rVV10": 0.76, "HSE06-D3(BJ)": 0.65, "rev-vdW-DF2": 0.71, "RPBE": 0.85, "ωB97M-V": 0.7}, {"member": "NMe₂", "note": "[surface] + HNMe₂ → [Hf with 1 NMe₂] + HF. NMe₂ is dimethylamide.", "r²SCAN+rVV10": 0.68, "HSE06-D3(BJ)": 0.63, "rev-vdW-DF2": 0.7, "RPBE": 1.18, "ωB97M-V": 0.69}, {"member": "OCH₃", "note": "[surface] + CH₃OH → [Hf with 1 OCH₃] + HF.", "r²SCAN+rVV10": -0.04, "HSE06-D3(BJ)": -0.1, "rev-vdW-DF2": -0.07, "RPBE": 0.15, "ωB97M-V": -0.07}, {"member": "OH", "note": "[surface] + H₂O → [Hf with 1 OH] + HF.", "r²SCAN+rVV10": 0.19, "HSE06-D3(BJ)": 0.15, "rev-vdW-DF2": 0.18, "RPBE": 0.27, "ωB97M-V": 0.18}, {"member": "OiPr", "note": "[surface] + iPrOH → [Hf with 1 OiPr] + HF. OiPr is isopropoxide.", "r²SCAN+rVV10": -0.17, "HSE06-D3(BJ)": -0.24, "rev-vdW-DF2": -0.15, "RPBE": 0.22, "ωB97M-V": -0.2}, {"member": "SCH₃", "note": "[surface] + CH₃SH → [Hf with 1 SCH₃] + HF.", "r²SCAN+rVV10": 0.58, "HSE06-D3(BJ)": 0.42, "rev-vdW-DF2": 0.57, "RPBE": 0.88, "ωB97M-V": 0.63}, {"member": "acac", "note": "[surface] + Hacac → [Hf with 1 acac] + HF. acac is acetylacetonate.", "r²SCAN+rVV10": -1.25, "HSE06-D3(BJ)": -1.23, "rev-vdW-DF2": -1.0, "RPBE": -0.09, "ωB97M-V": -1.35}, {"member": "acnac", "note": "[surface] + Hacnac → [Hf with 1 acnac] + HF. acnac is 4-iminopent-2-en-2-olate.", "r²SCAN+rVV10": -1.18, "HSE06-D3(BJ)": -1.17, "rev-vdW-DF2": -0.94, "RPBE": 0.03, "ωB97M-V": -1.25}, {"member": "dmae", "note": "[surface] + Hdmae → [Hf with 1 dmae] + HF. dmae is 2-dimethylaminoethoxide.", "r²SCAN+rVV10": -1.2, "HSE06-D3(BJ)": -1.14, "rev-vdW-DF2": -1.01, "RPBE": 0.01, "ωB97M-V": -1.28}, {"member": "hfac", "note": "[surface] + Hhfac → [Hf with 1 hfac] + HF. hfac is hexafluoroacetylacetonate.", "r²SCAN+rVV10": -0.82, "HSE06-D3(BJ)": -0.67, "rev-vdW-DF2": -0.48, "RPBE": 0.56, "ωB97M-V": -0.87}, {"member": "tfac", "note": "[surface] + Htfac → [Hf with 1 tfac] + HF. tfac is trifluoroacetylacetonate.", "r²SCAN+rVV10": -1.0, "HSE06-D3(BJ)": -0.91, "rev-vdW-DF2": -0.7, "RPBE": 0.32, "ωB97M-V": -1.1}], "agreement": {"margin": 0.03, "all methods but RPBE": {"on_each_member's_sign": {"agree": 21, "disagree": 0}, "on_each_pair's_order": {"agree": 200, "disagree": 1, "too_close_to_tell": 9}}, "all methods": {"on_each_member's_sign": {"agree": 11, "disagree": 8, "too_close_to_tell": 2}, "on_each_pair's_order": {"agree": 170, "disagree": 27, "too_close_to_tell": 13}}, "HSE06-D3(BJ) against r²SCAN+rVV10": {"on_each_member's_sign": {"agree": 21, "disagree": 0}, "on_each_pair's_order": {"agree": 201, "disagree": 1, "too_close_to_tell": 8}, "mean_difference": -0.0443, "mean_absolute_difference_as_percent_of_the_mean_size": 10.5, "mean_absolute_difference_in_changes_between_members_as_percent_of_their_mean_size": 9.3}, "rev-vdW-DF2 against r²SCAN+rVV10": {"on_each_member's_sign": {"agree": 21, "disagree": 0}, "on_each_pair's_order": {"agree": 203, "disagree": 0, "too_close_to_tell": 7}, "mean_difference": 0.0952, "mean_absolute_difference_as_percent_of_the_mean_size": 13.8, "mean_absolute_difference_in_changes_between_members_as_percent_of_their_mean_size": 12.0}, "ωB97M-V against r²SCAN+rVV10": {"on_each_member's_sign": {"agree": 21, "disagree": 0}, "on_each_pair's_order": {"agree": 204, "disagree": 0, "too_close_to_tell": 6}, "mean_difference": -0.0462, "mean_absolute_difference_as_percent_of_the_mean_size": 6.1, "mean_absolute_difference_in_changes_between_members_as_percent_of_their_mean_size": 4.1}, "RPBE against r²SCAN+rVV10": {"on_each_member's_sign": {"agree": 11, "disagree": 8, "too_close_to_tell": 2}, "on_each_pair's_order": {"agree": 174, "disagree": 26, "too_close_to_tell": 10}, "mean_difference": 0.586, "mean_absolute_difference_as_percent_of_the_mean_size": 71.4, "mean_absolute_difference_in_changes_between_members_as_percent_of_their_mean_size": 47.6}}}, {"quantity": "the energy for the atom to leave with its ligands, in eV", "methods_and_checks": ["A model of a step in thermal atomic layer etching. Materials and reagents are varied systematically, so this pair needn't be a known or workable etch. Each value is the energy of its equation's right side less the left, so a large positive one is a very unfavourable step. What isn't in square brackets is a gas. Each gas is the one written molecule, though some would condense or form dimers, as those of Al and Ga do strongly. Plane-wave PAW DFT, with no zero-point terms. Learned potentials proposed the structures, r²SCAN+rVV10 converged them, and any other method is a single point on those. RPBE has no dispersion term, so can put a state that dispersion binds, as it does a large adsorbed molecule, far too high. This sort missed our check against the temperatures at which chlorosilanes and TiCl₄ begin to etch fluoride powders, which tests only an order. Over 17 cases, the energy of an atom's whole removal from one flat face in r²SCAN+rVV10 put 28 of 38 like pairs (74%) in the measured order, where the mark was 75% and chance gives 50%. Those cases rest on seven slabs, and no other ligand or sort of surface was tested. With two or more ligands on the atom, one search alone can miss a far lower form. "], "members": [{"member": "Br", "note": "[Hf with 1 Br] → [vacancy] + HfF₃Br.", "r²SCAN+rVV10": 3.58, "HSE06-D3(BJ)": 3.21, "rev-vdW-DF2": 2.64, "RPBE": 0.62, "ωB97M-V": 3.63}, {"member": "CF₃COO", "note": "[Hf with 1 CF₃COO] → [vacancy] + HfF₃(CF₃COO).", "r²SCAN+rVV10": 4.38, "HSE06-D3(BJ)": 3.92, "rev-vdW-DF2": 3.28, "RPBE": 0.84, "ωB97M-V": 4.42}, {"member": "CH₃", "note": "[Hf with 1 CH₃] → [vacancy] + HfF₃(CH₃).", "r²SCAN+rVV10": 3.57, "HSE06-D3(BJ)": 3.19, "rev-vdW-DF2": 2.59, "RPBE": 0.62, "ωB97M-V": 3.63}, {"member": "CH₃COO", "note": "[Hf with 1 CH₃COO] → [vacancy] + HfF₃(CH₃COO).", "r²SCAN+rVV10": 4.52, "HSE06-D3(BJ)": 4.09, "rev-vdW-DF2": 3.44, "RPBE": 0.99, "ωB97M-V": 4.58}, {"member": "Cl", "note": "[Hf with 1 Cl] → [vacancy] + HfF₃Cl.", "r²SCAN+rVV10": 3.59, "HSE06-D3(BJ)": 3.2, "rev-vdW-DF2": 2.65, "RPBE": 0.66, "ωB97M-V": 3.64}, {"member": "C₂H₅", "note": "[Hf with 1 C₂H₅] → [vacancy] + HfF₃(C₂H₅).", "r²SCAN+rVV10": 3.82, "HSE06-D3(BJ)": 3.38, "rev-vdW-DF2": 2.75, "RPBE": 0.46, "ωB97M-V": 3.85}, {"member": "H", "note": "[Hf with 1 H] → [vacancy] + HfHF₃.", "r²SCAN+rVV10": 3.52, "HSE06-D3(BJ)": 3.14, "rev-vdW-DF2": 2.59, "ωB97M-V": 3.55}, {"member": "HCOO", "note": "[Hf with 1 HCOO] → [vacancy] + HfF₃(HCOO).", "r²SCAN+rVV10": 4.43, "HSE06-D3(BJ)": 3.98, "rev-vdW-DF2": 3.36, "RPBE": 0.99, "ωB97M-V": 4.49}, {"member": "I", "note": "[Hf with 1 I] → [vacancy] + HfF₃I.", "r²SCAN+rVV10": 3.57, "HSE06-D3(BJ)": 3.23, "rev-vdW-DF2": 2.63, "RPBE": 0.56, "ωB97M-V": 3.62}, {"member": "Me₂amd", "note": "[Hf with 1 Me₂amd] → [vacancy] + HfF₃(Me₂amd).", "r²SCAN+rVV10": 4.33, "HSE06-D3(BJ)": 3.88, "rev-vdW-DF2": 3.24, "RPBE": 0.65, "ωB97M-V": 4.4}, {"member": "NH₂", "note": "[Hf with 1 NH₂] → [vacancy] + HfF₃(NH₂).", "r²SCAN+rVV10": 4.07, "HSE06-D3(BJ)": 3.69, "rev-vdW-DF2": 3.13, "RPBE": 1.15, "ωB97M-V": 4.12}, {"member": "NMe₂", "note": "[Hf with 1 NMe₂] → [vacancy] + HfF₃(NMe₂).", "r²SCAN+rVV10": 4.06, "HSE06-D3(BJ)": 3.64, "rev-vdW-DF2": 3.05, "RPBE": 0.8, "ωB97M-V": 4.09}, {"member": "OCH₃", "note": "[Hf with 1 OCH₃] → [vacancy] + HfF₃(OCH₃).", "r²SCAN+rVV10": 4.05, "HSE06-D3(BJ)": 3.64, "rev-vdW-DF2": 3.1, "RPBE": 1.07, "ωB97M-V": 4.08}, {"member": "OH", "note": "[Hf with 1 OH] → [vacancy] + HfF₃(OH).", "r²SCAN+rVV10": 3.95, "HSE06-D3(BJ)": 3.53, "rev-vdW-DF2": 2.99, "RPBE": 1.07, "ωB97M-V": 3.96}, {"member": "OiPr", "note": "[Hf with 1 OiPr] → [vacancy] + HfF₃(OiPr).", "r²SCAN+rVV10": 4.15, "HSE06-D3(BJ)": 3.74, "rev-vdW-DF2": 3.16, "RPBE": 0.99, "ωB97M-V": 4.19}, {"member": "SCH₃", "note": "[Hf with 1 SCH₃] → [vacancy] + HfF₃(SCH₃).", "r²SCAN+rVV10": 3.99, "HSE06-D3(BJ)": 3.66, "rev-vdW-DF2": 3.05, "RPBE": 0.92, "ωB97M-V": 4.0}, {"member": "acac", "note": "[Hf with 1 acac] → [vacancy] + HfF₃(acac).", "r²SCAN+rVV10": 4.6, "HSE06-D3(BJ)": 4.16, "rev-vdW-DF2": 3.51, "RPBE": 0.94, "ωB97M-V": 4.66}, {"member": "acnac", "note": "[Hf with 1 acnac] → [vacancy] + HfF₃(acnac).", "r²SCAN+rVV10": 4.57, "HSE06-D3(BJ)": 4.14, "rev-vdW-DF2": 3.49, "RPBE": 0.88, "ωB97M-V": 4.63}, {"member": "dmae", "note": "[Hf with 1 dmae] → [vacancy] + HfF₃(dmae).", "r²SCAN+rVV10": 4.49, "HSE06-D3(BJ)": 4.07, "rev-vdW-DF2": 3.45, "RPBE": 0.94, "ωB97M-V": 4.58}, {"member": "hfac", "note": "[Hf with 1 hfac] → [vacancy] + HfF₃(hfac).", "r²SCAN+rVV10": 4.33, "HSE06-D3(BJ)": 3.79, "rev-vdW-DF2": 3.16, "RPBE": 0.45, "ωB97M-V": 4.38}, {"member": "tfac", "note": "[Hf with 1 tfac] → [vacancy] + HfF₃(tfac).", "r²SCAN+rVV10": 4.47, "HSE06-D3(BJ)": 3.96, "rev-vdW-DF2": 3.33, "RPBE": 0.65, "ωB97M-V": 4.51}]}, {"quantity": "the energy of the whole removal from this site, in eV", "methods_and_checks": ["A model of a step in thermal atomic layer etching. Materials and reagents are varied systematically, so this pair needn't be a known or workable etch. Each value is the energy of its equation's right side less the left, so a large positive one is a very unfavourable step. What isn't in square brackets is a gas. Each gas is the one written molecule, though some would condense or form dimers, as those of Al and Ga do strongly. Plane-wave PAW DFT, with no zero-point terms. Learned potentials proposed the structures, r²SCAN+rVV10 converged them, and any other method is a single point on those. RPBE has no dispersion term, so can put a state that dispersion binds, as it does a large adsorbed molecule, far too high. This sort missed our check against the temperatures at which chlorosilanes and TiCl₄ begin to etch fluoride powders, which tests only an order. Over 17 cases, the energy of an atom's whole removal from one flat face in r²SCAN+rVV10 put 28 of 38 like pairs (74%) in the measured order, where the mark was 75% and chance gives 50%. Those cases rest on seven slabs, and no other ligand or sort of surface was tested. With two or more ligands on the atom, one search alone can miss a far lower form. "], "members": [{"member": "Br", "note": "[surface] + HBr → [vacancy] + HfF₃Br + HF.", "r²SCAN+rVV10": 3.82, "HSE06-D3(BJ)": 3.33, "rev-vdW-DF2": 2.91, "RPBE": 1.02, "ωB97M-V": 3.86}, {"member": "CF₃COO", "note": "[surface] + CF₃COOH → [vacancy] + HfF₃(CF₃COO) + HF.", "r²SCAN+rVV10": 3.89, "HSE06-D3(BJ)": 3.48, "rev-vdW-DF2": 3.0, "RPBE": 1.25, "ωB97M-V": 3.91}, {"member": "CH₃", "note": "[surface] + CH₄ → [vacancy] + HfF₃(CH₃) + HF.", "r²SCAN+rVV10": 5.93, "HSE06-D3(BJ)": 5.38, "rev-vdW-DF2": 4.9, "RPBE": 3.0, "ωB97M-V": 5.89}, {"member": "CH₃COO", "note": "[surface] + CH₃COOH → [vacancy] + HfF₃(CH₃COO) + HF.", "r²SCAN+rVV10": 3.7, "HSE06-D3(BJ)": 3.29, "rev-vdW-DF2": 2.82, "RPBE": 1.1, "ωB97M-V": 3.72}, {"member": "Cl", "note": "[surface] + HCl → [vacancy] + HfF₃Cl + HF.", "r²SCAN+rVV10": 3.83, "HSE06-D3(BJ)": 3.35, "rev-vdW-DF2": 2.9, "RPBE": 1.01, "ωB97M-V": 3.86}, {"member": "C₂H₅", "note": "[surface] + C₂H₆ → [vacancy] + HfF₃(C₂H₅) + HF.", "r²SCAN+rVV10": 5.99, "HSE06-D3(BJ)": 5.46, "rev-vdW-DF2": 4.96, "RPBE": 3.12, "ωB97M-V": 5.98}, {"member": "H", "note": "[surface] + H₂ → [vacancy] + HfHF₃ + HF.", "r²SCAN+rVV10": 5.8, "HSE06-D3(BJ)": 5.18, "rev-vdW-DF2": 4.77, "RPBE": 2.79, "ωB97M-V": 5.69}, {"member": "HCOO", "note": "[surface] + HCOOH → [vacancy] + HfF₃(HCOO) + HF.", "r²SCAN+rVV10": 3.83, "HSE06-D3(BJ)": 3.43, "rev-vdW-DF2": 2.95, "RPBE": 1.21, "ωB97M-V": 3.84}, {"member": "I", "note": "[surface] + HI → [vacancy] + HfF₃I + HF.", "r²SCAN+rVV10": 3.96, "HSE06-D3(BJ)": 3.45, "rev-vdW-DF2": 3.05, "RPBE": 1.15, "ωB97M-V": 4.0}, {"member": "Me₂amd", "note": "[surface] + H(Me₂amd) → [vacancy] + HfF₃(Me₂amd) + HF.", "r²SCAN+rVV10": 3.84, "HSE06-D3(BJ)": 3.36, "rev-vdW-DF2": 2.93, "RPBE": 1.26, "ωB97M-V": 3.83}, {"member": "NH₂", "note": "[surface] + NH₃ → [vacancy] + HfF₃(NH₂) + HF.", "r²SCAN+rVV10": 4.84, "HSE06-D3(BJ)": 4.34, "rev-vdW-DF2": 3.84, "RPBE": 1.99, "ωB97M-V": 4.82}, {"member": "NMe₂", "note": "[surface] + HNMe₂ → [vacancy] + HfF₃(NMe₂) + HF.", "r²SCAN+rVV10": 4.75, "HSE06-D3(BJ)": 4.27, "rev-vdW-DF2": 3.75, "RPBE": 1.98, "ωB97M-V": 4.78}, {"member": "OCH₃", "note": "[surface] + CH₃OH → [vacancy] + HfF₃(OCH₃) + HF.", "r²SCAN+rVV10": 4.01, "HSE06-D3(BJ)": 3.54, "rev-vdW-DF2": 3.03, "RPBE": 1.22, "ωB97M-V": 4.02}, {"member": "OH", "note": "[surface] + H₂O → [vacancy] + HfF₃(OH) + HF.", "r²SCAN+rVV10": 4.14, "HSE06-D3(BJ)": 3.68, "rev-vdW-DF2": 3.17, "RPBE": 1.34, "ωB97M-V": 4.13}, {"member": "OiPr", "note": "[surface] + iPrOH → [vacancy] + HfF₃(OiPr) + HF.", "r²SCAN+rVV10": 3.99, "HSE06-D3(BJ)": 3.5, "rev-vdW-DF2": 3.0, "RPBE": 1.22, "ωB97M-V": 3.99}, {"member": "SCH₃", "note": "[surface] + CH₃SH → [vacancy] + HfF₃(SCH₃) + HF.", "r²SCAN+rVV10": 4.57, "HSE06-D3(BJ)": 4.09, "rev-vdW-DF2": 3.62, "RPBE": 1.8, "ωB97M-V": 4.63}, {"member": "acac", "note": "[surface] + Hacac → [vacancy] + HfF₃(acac) + HF.", "r²SCAN+rVV10": 3.35, "HSE06-D3(BJ)": 2.93, "rev-vdW-DF2": 2.52, "RPBE": 0.85, "ωB97M-V": 3.31}, {"member": "acnac", "note": "[surface] + Hacnac → [vacancy] + HfF₃(acnac) + HF.", "r²SCAN+rVV10": 3.39, "HSE06-D3(BJ)": 2.97, "rev-vdW-DF2": 2.55, "RPBE": 0.91, "ωB97M-V": 3.38}, {"member": "dmae", "note": "[surface] + Hdmae → [vacancy] + HfF₃(dmae) + HF.", "r²SCAN+rVV10": 3.29, "HSE06-D3(BJ)": 2.93, "rev-vdW-DF2": 2.44, "RPBE": 0.94, "ωB97M-V": 3.3}, {"member": "hfac", "note": "[surface] + Hhfac → [vacancy] + HfF₃(hfac) + HF.", "r²SCAN+rVV10": 3.51, "HSE06-D3(BJ)": 3.11, "rev-vdW-DF2": 2.68, "RPBE": 1.01, "ωB97M-V": 3.51}, {"member": "tfac", "note": "[surface] + Htfac → [vacancy] + HfF₃(tfac) + HF.", "r²SCAN+rVV10": 3.46, "HSE06-D3(BJ)": 3.05, "rev-vdW-DF2": 2.63, "RPBE": 0.97, "ωB97M-V": 3.42}], "agreement": {"margin": 0.03, "all methods but RPBE": {"on_each_member's_sign": {"agree": 21, "disagree": 0}, "on_each_pair's_order": {"agree": 195, "disagree": 1, "too_close_to_tell": 14}}, "all methods": {"on_each_member's_sign": {"agree": 21, "disagree": 0}, "on_each_pair's_order": {"agree": 182, "disagree": 10, "too_close_to_tell": 18}}, "HSE06-D3(BJ) against r²SCAN+rVV10": {"on_each_member's_sign": {"agree": 21, "disagree": 0}, "on_each_pair's_order": {"agree": 198, "disagree": 0, "too_close_to_tell": 12}, "mean_difference": -0.465, "mean_absolute_difference_as_percent_of_the_mean_size": 11.1, "mean_absolute_difference_in_changes_between_members_as_percent_of_their_mean_size": 7.7}, "rev-vdW-DF2 against r²SCAN+rVV10": {"on_each_member's_sign": {"agree": 21, "disagree": 0}, "on_each_pair's_order": {"agree": 198, "disagree": 0, "too_close_to_tell": 12}, "mean_difference": -0.927, "mean_absolute_difference_as_percent_of_the_mean_size": 22.2, "mean_absolute_difference_in_changes_between_members_as_percent_of_their_mean_size": 9.3}, "ωB97M-V against r²SCAN+rVV10": {"on_each_member's_sign": {"agree": 21, "disagree": 0}, "on_each_pair's_order": {"agree": 200, "disagree": 0, "too_close_to_tell": 10}, "mean_difference": -0.000952, "mean_absolute_difference_as_percent_of_the_mean_size": 0.6, "mean_absolute_difference_in_changes_between_members_as_percent_of_their_mean_size": 4.5}, "RPBE against r²SCAN+rVV10": {"on_each_member's_sign": {"agree": 21, "disagree": 0}, "on_each_pair's_order": {"agree": 184, "disagree": 8, "too_close_to_tell": 18}, "mean_difference": -2.7, "mean_absolute_difference_as_percent_of_the_mean_size": 64.6, "mean_absolute_difference_in_changes_between_members_as_percent_of_their_mean_size": 22.4}}}, {"quantity": "the energy of the whole removal from the bulk crystal, in eV", "methods_and_checks": ["A model of a step in thermal atomic layer etching. Materials and reagents are varied systematically, so this pair needn't be a known or workable etch. Each value is the energy of its equation's right side less the left, so a large positive one is a very unfavourable step. What isn't in square brackets is a gas. Each gas is the one written molecule, though some would condense or form dimers, as those of Al and Ga do strongly. Plane-wave PAW DFT, with no zero-point terms. Learned potentials proposed the structures, r²SCAN+rVV10 converged them, and any other method is a single point on those. RPBE has no dispersion term, so can put a state that dispersion binds, as it does a large adsorbed molecule, far too high. This sort missed our check against the temperatures at which chlorosilanes and TiCl₄ begin to etch fluoride powders, which tests only an order. Over 17 cases, the energy of an atom's whole removal from one flat face in r²SCAN+rVV10 put 28 of 38 like pairs (74%) in the measured order, where the mark was 75% and chance gives 50%. Those cases rest on seven slabs, and no other ligand or sort of surface was tested. With two or more ligands on the atom, one search alone can miss a far lower form. "], "members": [{"member": "Br", "note": "[Hf's share of the crystal] + HBr → HfF₃Br + HF.", "r²SCAN+rVV10": 2.9, "HSE06-D3(BJ)": 2.49, "rev-vdW-DF2": 2.19, "RPBE": 0.7, "ωB97M-V": 2.95}, {"member": "CF₃COO", "note": "[Hf's share of the crystal] + CF₃COOH → HfF₃(CF₃COO) + HF.", "r²SCAN+rVV10": 2.96, "HSE06-D3(BJ)": 2.64, "rev-vdW-DF2": 2.29, "RPBE": 0.93, "ωB97M-V": 3.0}, {"member": "CH₃", "note": "[Hf's share of the crystal] + CH₄ → HfF₃(CH₃) + HF.", "r²SCAN+rVV10": 5.0, "HSE06-D3(BJ)": 4.53, "rev-vdW-DF2": 4.18, "RPBE": 2.68, "ωB97M-V": 4.98}, {"member": "CH₃COO", "note": "[Hf's share of the crystal] + CH₃COOH → HfF₃(CH₃COO) + HF.", "r²SCAN+rVV10": 2.78, "HSE06-D3(BJ)": 2.45, "rev-vdW-DF2": 2.11, "RPBE": 0.78, "ωB97M-V": 2.81}, {"member": "Cl", "note": "[Hf's share of the crystal] + HCl → HfF₃Cl + HF.", "r²SCAN+rVV10": 2.91, "HSE06-D3(BJ)": 2.5, "rev-vdW-DF2": 2.18, "RPBE": 0.69, "ωB97M-V": 2.95}, {"member": "C₂H₅", "note": "[Hf's share of the crystal] + C₂H₆ → HfF₃(C₂H₅) + HF.", "r²SCAN+rVV10": 5.07, "HSE06-D3(BJ)": 4.61, "rev-vdW-DF2": 4.25, "RPBE": 2.8, "ωB97M-V": 5.07}, {"member": "H", "note": "[Hf's share of the crystal] + H₂ → HfHF₃ + HF.", "r²SCAN+rVV10": 4.88, "HSE06-D3(BJ)": 4.34, "rev-vdW-DF2": 4.06, "RPBE": 2.47, "ωB97M-V": 4.77}, {"member": "HCOO", "note": "[Hf's share of the crystal] + HCOOH → HfF₃(HCOO) + HF.", "r²SCAN+rVV10": 2.91, "HSE06-D3(BJ)": 2.58, "rev-vdW-DF2": 2.23, "RPBE": 0.89, "ωB97M-V": 2.93}, {"member": "I", "note": "[Hf's share of the crystal] + HI → HfF₃I + HF.", "r²SCAN+rVV10": 3.04, "HSE06-D3(BJ)": 2.6, "rev-vdW-DF2": 2.34, "RPBE": 0.83, "ωB97M-V": 3.09}, {"member": "Me₂amd", "note": "[Hf's share of the crystal] + H(Me₂amd) → HfF₃(Me₂amd) + HF.", "r²SCAN+rVV10": 2.92, "HSE06-D3(BJ)": 2.52, "rev-vdW-DF2": 2.22, "RPBE": 0.94, "ωB97M-V": 2.92}, {"member": "NH₂", "note": "[Hf's share of the crystal] + NH₃ → HfF₃(NH₂) + HF.", "r²SCAN+rVV10": 3.92, "HSE06-D3(BJ)": 3.49, "rev-vdW-DF2": 3.12, "RPBE": 1.67, "ωB97M-V": 3.91}, {"member": "NMe₂", "note": "[Hf's share of the crystal] + HNMe₂ → HfF₃(NMe₂) + HF.", "r²SCAN+rVV10": 3.83, "HSE06-D3(BJ)": 3.42, "rev-vdW-DF2": 3.03, "RPBE": 1.66, "ωB97M-V": 3.87}, {"member": "OCH₃", "note": "[Hf's share of the crystal] + CH₃OH → HfF₃(OCH₃) + HF.", "r²SCAN+rVV10": 3.09, "HSE06-D3(BJ)": 2.7, "rev-vdW-DF2": 2.31, "RPBE": 0.9, "ωB97M-V": 3.1}, {"member": "OH", "note": "[Hf's share of the crystal] + H₂O → HfF₃(OH) + HF.", "r²SCAN+rVV10": 3.22, "HSE06-D3(BJ)": 2.83, "rev-vdW-DF2": 2.45, "RPBE": 1.02, "ωB97M-V": 3.22}, {"member": "OiPr", "note": "[Hf's share of the crystal] + iPrOH → HfF₃(OiPr) + HF.", "r²SCAN+rVV10": 3.07, "HSE06-D3(BJ)": 2.66, "rev-vdW-DF2": 2.29, "RPBE": 0.89, "ωB97M-V": 3.08}, {"member": "SCH₃", "note": "[Hf's share of the crystal] + CH₃SH → HfF₃(SCH₃) + HF.", "r²SCAN+rVV10": 3.65, "HSE06-D3(BJ)": 3.24, "rev-vdW-DF2": 2.91, "RPBE": 1.48, "ωB97M-V": 3.72}, {"member": "acac", "note": "[Hf's share of the crystal] + Hacac → HfF₃(acac) + HF.", "r²SCAN+rVV10": 2.43, "HSE06-D3(BJ)": 2.09, "rev-vdW-DF2": 1.8, "RPBE": 0.53, "ωB97M-V": 2.39}, {"member": "acnac", "note": "[Hf's share of the crystal] + Hacnac → HfF₃(acnac) + HF.", "r²SCAN+rVV10": 2.47, "HSE06-D3(BJ)": 2.12, "rev-vdW-DF2": 1.83, "RPBE": 0.59, "ωB97M-V": 2.47}, {"member": "dmae", "note": "[Hf's share of the crystal] + Hdmae → HfF₃(dmae) + HF.", "r²SCAN+rVV10": 2.37, "HSE06-D3(BJ)": 2.09, "rev-vdW-DF2": 1.73, "RPBE": 0.62, "ωB97M-V": 2.39}, {"member": "hfac", "note": "[Hf's share of the crystal] + Hhfac → HfF₃(hfac) + HF.", "r²SCAN+rVV10": 2.59, "HSE06-D3(BJ)": 2.27, "rev-vdW-DF2": 1.96, "RPBE": 0.69, "ωB97M-V": 2.6}, {"member": "tfac", "note": "[Hf's share of the crystal] + Htfac → HfF₃(tfac) + HF.", "r²SCAN+rVV10": 2.54, "HSE06-D3(BJ)": 2.2, "rev-vdW-DF2": 1.92, "RPBE": 0.65, "ωB97M-V": 2.5}], "agreement": {"margin": 0.03, "all methods but RPBE": {"on_each_member's_sign": {"agree": 21, "disagree": 0}, "on_each_pair's_order": {"agree": 193, "disagree": 2, "too_close_to_tell": 15}}, "all methods": {"on_each_member's_sign": {"agree": 21, "disagree": 0}, "on_each_pair's_order": {"agree": 181, "disagree": 11, "too_close_to_tell": 18}}, "HSE06-D3(BJ) against r²SCAN+rVV10": {"on_each_member's_sign": {"agree": 21, "disagree": 0}, "on_each_pair's_order": {"agree": 196, "disagree": 1, "too_close_to_tell": 13}, "mean_difference": -0.39, "mean_absolute_difference_as_percent_of_the_mean_size": 11.9, "mean_absolute_difference_in_changes_between_members_as_percent_of_their_mean_size": 7.9}, "rev-vdW-DF2 against r²SCAN+rVV10": {"on_each_member's_sign": {"agree": 21, "disagree": 0}, "on_each_pair's_order": {"agree": 198, "disagree": 0, "too_close_to_tell": 12}, "mean_difference": -0.721, "mean_absolute_difference_as_percent_of_the_mean_size": 22.1, "mean_absolute_difference_in_changes_between_members_as_percent_of_their_mean_size": 9.3}, "ωB97M-V against r²SCAN+rVV10": {"on_each_member's_sign": {"agree": 21, "disagree": 0}, "on_each_pair's_order": {"agree": 199, "disagree": 0, "too_close_to_tell": 11}, "mean_difference": 0.0081, "mean_absolute_difference_as_percent_of_the_mean_size": 0.9, "mean_absolute_difference_in_changes_between_members_as_percent_of_their_mean_size": 4.8}, "RPBE against r²SCAN+rVV10": {"on_each_member's_sign": {"agree": 21, "disagree": 0}, "on_each_pair's_order": {"agree": 184, "disagree": 9, "too_close_to_tell": 17}, "mean_difference": -2.1, "mean_absolute_difference_as_percent_of_the_mean_size": 64.4, "mean_absolute_difference_in_changes_between_members_as_percent_of_their_mean_size": 22.3}}}]}